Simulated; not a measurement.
{"formula": "Li3Ca2NbO6", "space_group": "C2/m", "property": "orbital make-up of the electronic states", "method": {"name": "r²SCAN, with Löwdin's projections of the states", "program": "our DFT code", "known_error": "In our tests on 61 crystals, our DFT code and VASP agreed within 0.05 eV on a centre and 1 point on a share nine times in ten, but another choice of orbitals often changes a share by 10 to 60% of itself, and typically moves a centre by 0.1 eV, or by 0.3 for an early metal's d and 0.7 for a metal's p."}, "notes": ["Our DFT code projects the states on free atoms' orbitals, made orthogonal by Löwdin's method, and our own script averages over energy, so counts and shares are approximate.", "A shell's centre is the mean energy of the middle 80% of its filled states, over all its element's atoms, and its marks are the means around their 10% and 90% points. Its count includes its share of the bonds, so a formally empty shell has one too.", "What a shell has below the lowest energy that is counted, as in the 2s bands of N, O and F, is left out, so its count can be short.", "Energies are from the valence-band top, and states are counted down to −12 eV. A shell may have gaps between its marks, so its centre is a mean and needn't be a level. Weight in a distant band can pull a mark far out, and the centre too.", "The shares of the highest filled and the lowest empty state are means over any states that are degenerate with them. Those within 0.3 eV can differ, since a flatter band nearby can outweigh that state.", "The rest of the states lies in shells that aren't named, such as most elements' outer s, or in no orbital, as between the atoms. Most metals' empty p shells aren't projected on, so their neighbours' counts and shares take in part of that weight.", "The empty d shell of Ca is projected on for the shares, and not for the counts.", "The d shell of Ca is wide enough to take in part of the neighbours' states, so its weight in the filled states can be too high.", "The remaining notes are on the crystal's structure and ground state.", "In a wide-gap oxide of Ti, V, Nb, Ta, Mo or W, the gap in r²SCAN is typically 0 to 15% below the measured edge of absorption, by our tests."], "values": {"filled_shells": {"Nb 4d": {"electrons_per_atom": 2.6, "centre_eV": -3.13, "lower_mark_eV": -3.5, "upper_mark_eV": -2.5}, "O 2p": {"electrons_per_atom": 5.2, "centre_eV": -1.51, "lower_mark_eV": -3.2, "upper_mark_eV": -0.3}}, "shares_within_0.3_eV_of_the_valence_band_top_percent": {"O 2p": 96, "Ca 3d": 1, "the rest": 2}, "shares_within_0.3_eV_of_the_conduction_band_bottom_percent": {"Nb 4d": 65, "O 2p": 23, "Ca 3d": 6, "the rest": 6}, "shares_of_the_highest_filled_state_percent": {"O 2p": 98, "the rest": 2}, "shares_of_the_lowest_empty_state_percent": {"Nb 4d": 63, "O 2p": 21, "Ca 3d": 8, "the rest": 9}}, "structure": {"cell": {"a": 5.555, "b": 10.004, "c": 5.196, "beta": 108.54}, "sites": [["Li", "2a", 0, 0, 0], ["Li", "4g", 0, 0.3711, 0], ["Ca", "4h", 0, 0.1699, 0.5], ["Nb", "2d", 0, 0.5, 0.5], ["O", "4i", 0.2709, 0, 0.7323], ["O", "8j", 0.2134, 0.3574, 0.7347]], "relaxed_in": "r²SCAN", "starting_structure": "a calculated one from the Alexandria database"}, "ground_state": {"method": "r²SCAN", "program": "our DFT code", "energy_above_hull_meV_per_atom": 48, "magnetic_order": "none"}, "run_times": {"this_property": ["Our DFT code, r²SCAN single point with density of states, 2 runs (12 atoms, 180 k-points, 1,584-point k-mesh for the density of states): 10 to 25 s each on 16 vCPUs.", "Of these, the runs added for the analysis of the shells (methods run: r²SCAN) used 6.7 vCPU-minutes.", "Of these, the runs added for the analysis of the band edges (methods run: r²SCAN) used 2.7 vCPU-minutes.", "A calculation may also rest on runs that weren't added for it."]}}